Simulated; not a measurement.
{"formula": "Ca6Ge5N2", "space_group": "Pmmn", "property": "electric field gradients and quadrupole couplings", "method": {"name": "r²SCAN", "program": "dft", "known_error": "In our tests on 74 crystals, 83 quadrupole couplings of various elements lay typically 10% from the measured ones, and within 25% four times in five, though small ones can be far off."}, "notes": ["The gradients are for atoms at rest. Vzz is the tensor's principal value of largest size. A coupling is the size of eQVzz/h, for the isotope's tabulated quadrupole moment Q (Stone, IAEA, INDC(NDS)-0833, 2021). A site's number counts its element's sites in the structure's order."], "values": {"sites": {"Ca1": {"Vzz_1e21_V_per_m2": 1.94, "asymmetry": 0.4, "isotope": "43Ca", "quadrupole_coupling_size_MHz": 1.92, "highest_NQR_line_MHz": 0.404}, "Ca2": {"Vzz_1e21_V_per_m2": 2.24, "asymmetry": 0.26, "isotope": "43Ca", "quadrupole_coupling_size_MHz": 2.21, "highest_NQR_line_MHz": 0.47}, "Ca3": {"Vzz_1e21_V_per_m2": -3.03, "asymmetry": 0.73, "isotope": "43Ca", "quadrupole_coupling_size_MHz": 2.99, "highest_NQR_line_MHz": 0.604}, "Ca4": {"Vzz_1e21_V_per_m2": 2.53, "asymmetry": 0.55, "isotope": "43Ca", "quadrupole_coupling_size_MHz": 2.5, "highest_NQR_line_MHz": 0.519}, "Ge1": {"Vzz_1e21_V_per_m2": -11.7, "asymmetry": 0.55, "isotope": "73Ge", "quadrupole_coupling_size_MHz": 55.6, "highest_NQR_line_MHz": 9.03}, "Ge2": {"Vzz_1e21_V_per_m2": -7.66, "asymmetry": 0.69, "isotope": "73Ge", "quadrupole_coupling_size_MHz": 36.3, "highest_NQR_line_MHz": 5.81}, "Ge3": {"Vzz_1e21_V_per_m2": -8.1, "asymmetry": 0.3, "isotope": "73Ge", "quadrupole_coupling_size_MHz": 38.4, "highest_NQR_line_MHz": 6.35}, "N": {"Vzz_1e21_V_per_m2": -2.22, "asymmetry": 0.73, "Vzz_axis": "at 79° to its shortest bond (to Ge)", "isotope": "14N", "quadrupole_coupling_size_MHz": 1.1, "highest_NQR_line_MHz": 1.02}}}, "structure": {"origin_choice": 2, "cell": {"a": 3.844, "b": 17.056, "c": 8.586}, "sites": [["Ca", "2a", 0.25, 0.25, 0.2345], ["Ca", "2b", 0.25, 0.75, 0.1678], ["Ca", "4e", 0.25, 0.0657, 0.885], ["Ca", "4e", 0.25, 0.6098, 0.4579], ["Ge", "2a", 0.25, 0.25, 0.5697], ["Ge", "4e", 0.25, 0.0538, 0.2673], ["Ge", "4e", 0.25, 0.6211, 0.8611], ["N", "4e", 0.25, 0.1639, 0.7075]], "relaxed_in": "r²SCAN", "starting_structure": "a guess, made by putting other elements into another crystal's structure, and relaxing or resizing it with learned potentials"}, "ground_state": {"method": "r²SCAN", "program": "dft", "energy_above_hull_meV_per_atom": 10, "magnetic_order": "none"}, "notes_on_the_results": {"notes": ["By Löwdin's projections, N's p orbital along the axis of Vzz holds 1.52 electrons, and the two across it 1.39 each on average. These counts move charge from anions to cations, so they compare only between sites with like neighbours, and to about 0.03 electron. In our tests an imbalance of under 0.2 electron followed the gradient poorly.", "At Ca1, Ca2, Ca3, Ca4, Ge1, Ge2 and Ge3, a coarser mesh of k-points may change the gradient by up to a quarter, or by 0.04 × 10²¹ V/m² where it is small."]}, "run_times": {"this_property": ["r²SCAN single point with electric field gradients, 2 runs (26 atoms): 13 s (96 k-points) and 26 s (168 k-points) on 16 vCPUs (AMD EPYC).", "r²SCAN single point (26 atoms, 144 k-points): 34 s on 16 vCPUs (AMD EPYC).", "Together these used 19 vCPU-minutes."]}}